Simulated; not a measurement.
{"formula": "MgAg4Sb", "space_group": "C2/m", "property": "orbital make-up of the electronic states", "method": {"name": "r²SCAN, with Löwdin's projections of the states", "program": "our DFT code", "known_error": "In our tests on 61 crystals, our DFT code and VASP agreed within 0.05 eV on a centre and 1 point on a share nine times in ten, but another choice of orbitals often changes a share by 10 to 60% of itself, and typically moves a centre by 0.1 eV, or by 0.3 for an early metal's d and 0.7 for a metal's p."}, "notes": ["Our DFT code projects the states on free atoms' orbitals, made orthogonal by Löwdin's method, and our own script averages over energy, so counts and shares are approximate.", "A shell's centre is the mean energy of the middle 80% of its filled states, over all its element's atoms, and its marks are the means around their 10% and 90% points. Its count includes its share of the bonds, so a formally empty shell has one too.", "Energies are from the Fermi level, and states are counted down to −12 eV, or −17 for Sb 5s and Sb 5p. A shell may have gaps between its marks, so its centre is a mean and needn't be a level. Weight in a distant band can pull a mark far out, and the centre too.", "Densities of states are of both spins, and are converged to about 5%, except beside narrow peaks and in dips. Those at the Fermi level are averaged over about 0.1 eV, so beside a steep edge they take in its tail.", "These states are calculated without spin–orbit coupling, which would split Sb 5p."], "caution": "Some of these results are doubtful; see the notes after them.", "structure": {"cell": {"a": 5.207, "b": 9.094, "c": 5.068, "beta": 107.92}, "sites": [["Mg", "2a", 0, 0, 0], ["Ag", "4g", 0, 0.3228, 0], ["Ag", "4h", 0, 0.1655, 0.5], ["Sb", "2d", 0, 0.5, 0.5]], "relaxed_in": "r²SCAN", "starting_structure": "a calculated one from the Alexandria database"}, "values": {"filled_shells": {"Ag 4d": {"electrons_per_atom": 9.9, "centre_eV": -5.17, "lower_mark_eV": -6.2, "upper_mark_eV": -4.0}, "Sb 5s": {"electrons_per_atom": 1.9, "centre_eV": -9.58, "lower_mark_eV": -11.0, "upper_mark_eV": -2.5}, "Sb 5p": {"electrons_per_atom": 4.0, "centre_eV": -3.74, "lower_mark_eV": -6.6, "upper_mark_eV": -0.8}}, "states_at_the_fermi_level_per_eV_per_atom": 0.25, "mean_states_per_eV_per_atom_in_ranges_from_the_fermi_level": {"−1.5 to 0 eV": 0.29, "−0.3 to 0 eV": 0.23, "0 to 0.3 eV": 0.27, "0 to 1.5 eV": 0.31}, "shares_at_the_fermi_level_percent": {"Sb 5p": 23, "Ag 4d": 8, "Sb 5s": 4, "the rest": 65}, "states_at_the_fermi_level_per_eV_per_atom_of_its_element": {"Ag 4d": 0.031, "Sb 5s": 0.054, "Sb 5p": 0.35}}, "ground_state": {"method": "r²SCAN", "program": "our DFT code", "energy_above_hull_meV_per_atom": 123, "magnetic_order": "none"}, "notes_on_the_results": {"notes": ["Within 1.5 eV of the Fermi level the density of states, per eV and atom and averaged over about 0.1 eV, is highest (0.39) at −0.65 eV. Within 1.5 eV of the Fermi level it is lowest (0.22) at −0.25 eV.", "The rest of the states lies in shells that aren't named, such as most elements' outer s, or in no orbital, as between the atoms. At the Fermi level it is so large that the named shells are a poor description. Most metals' empty p shells aren't projected on, so their neighbours' counts and shares take in part of that weight."]}, "run_times": {"this_property": ["Our DFT code, r²SCAN single point with density of states (6 atoms, 8×8×8 k-mesh, 3,150-point k-mesh for the density of states): 16 s on 16 vCPUs (AMD EPYC)."]}}